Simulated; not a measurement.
{"formula": "CaF2", "space_group": "P6_3/mmc", "property": "Seebeck coefficient against doping and temperature", "of": {"carriers": "holes"}, "method": {"name": "Boltzmann equation at a constant relaxation time, on r²SCAN's bands with spin–orbit coupling", "program": "The DFT code and BoltzTraP2 26.3.1"}, "notes": ["BoltzTraP2 interpolated the bands from 89 k-points that symmetry leaves distinct, and misses further points near the edges by about 1 meV.", "Each mass is that of one parabolic band with as many holes and the same conductivity or Seebeck coefficient.", "The values without an axis are for grains of all orientations side by side.", "While one sign of carrier conducts, the coefficient depends on how the relaxation time changes with energy, and not on its length. The second set of values has scattering in proportion to the density of states, which in doped crystals missed measurements by more, nearly always falling short, and sometimes had the wrong sign.", "Doping only moves the Fermi level in the static crystal's bands, which is crude at 10²¹ per cm³. Phonon drag and polarons are left out, and whether the crystal can be so doped or so heated isn't calculated.", "The remaining notes are on the crystal's structure and ground state.", "The gap of a halide in r²SCAN is typically 25 to 35% too narrow, by our tests."], "caution": "Some of these results are doubtful; see the notes after them.", "values": {"net_doping_per_cm3": [1e+18, 1e+19, 1e+20, 1e+21], "seebeck_coefficient_microvolt_per_K": {"300 K": [670, 472, 279, 120], "600 K": [782, 584, 388, 204], "900 K": [839, 641, 443, 251]}, "seebeck_coefficient_with_scattering_by_density_of_states_microvolt_per_K": {"300 K": [602, 404, 213, 58], "600 K": [705, 507, 311, 133], "900 K": [770, 572, 375, 188]}, "seebeck_coefficient_by_axis_microvolt_per_K": {"a": {"300 K": [666, 468, 274, 107], "600 K": [758, 560, 363, 176], "900 K": [827, 629, 432, 243]}, "c": {"300 K": [671, 474, 280, 123], "600 K": [787, 589, 392, 210], "900 K": [841, 643, 445, 252]}}, "conductivity_over_relaxation_time_1e18_per_ohm_m_s": {"300 K": [0.011, 0.11, 1.1, 9.2], "600 K": [0.0086, 0.086, 0.85, 7.9], "900 K": [0.0072, 0.072, 0.71, 6.8]}, "conductivity_over_relaxation_time_by_axis_1e18_per_ohm_m_s": {"a": {"300 K": [0.0031, 0.031, 0.3, 2.6], "600 K": [0.0022, 0.022, 0.22, 1.9], "900 K": [0.0017, 0.017, 0.17, 1.5]}, "c": {"300 K": [0.026, 0.26, 2.6, 22], "600 K": [0.021, 0.21, 2.1, 20], "900 K": [0.018, 0.18, 1.8, 17]}}, "fermi_level_below_the_valence_band_top_eV": {"300 K": [-0.14, -0.08, -0.01, 0.08], "600 K": [-0.34, -0.22, -0.1, 0.04], "900 K": [-0.57, -0.39, -0.21, -0.02]}, "conductivity_mass_in_electron_masses": {"300 K": [2.6, 2.6, 2.7, 3.1], "600 K": [3.3, 3.3, 3.3, 3.6], "900 K": [3.9, 3.9, 3.9, 4.1]}, "seebeck_mass_in_electron_masses": {"300 K": [3.9, 3.9, 4.0, 4.5], "600 K": [4.7, 4.7, 4.7, 5.0], "900 K": [4.8, 4.8, 4.9, 4.9]}, "highest_power_factor_over_relaxation_time_1e10_W_per_m_K2_s": {"300 K": 13, "600 K": 33, "900 K": 43}, "doping_at_that_power_factor_per_cm3": {"300 K": 1e+21, "600 K": 1e+21, "900 K": 1e+21}, "seebeck_coefficient_at_that_power_factor_microvolt_per_K": {"300 K": 120, "600 K": 204, "900 K": 251}, "gap_of_these_bands_eV": 6.94}, "structure": {"cell": {"a": 3.861, "c": 5.579}, "sites": [["Ca", "2c", "1/3", "2/3", 0.25], ["F", "2a", 0, 0, 0], ["F", "2d", "1/3", "2/3", 0.75]], "relaxed_in": "r²SCAN", "starting_structure": "a calculated one from the Materials Cloud three-dimensional crystals database, as copied in the data set Massive Atomic Diversity"}, "ground_state": {"method": "r²SCAN", "program": "dft", "energy_above_hull_meV_per_atom": 191, "magnetic_order": "none"}, "notes_on_the_results": {"notes": ["The bands have a gap of 6.94 eV, against a gap of 6.94 eV without spin–orbit coupling.", "Within 0.3 eV of their top, the valence bands have maxima at Γ (one valley).", "The highest power factor is sought among the dopings of 10¹⁷ to 10²¹ per cm³ that give the coefficient the carriers' own sign, and leave the Fermi level within 0.5 eV of the gap. At 300, 600 and 900 K it is still rising at one of those limits.", "The remaining notes are on the crystal's structure and ground state.", "The crystal lies 191 meV per atom above another structure of this formula, a measured one (COD 2300449) in space group Fm-3m."], "on_the_method": {"known_error": "In our only tests with gaps over 1 eV in r²SCAN, on three oxides and TiCoSb, whose gaps reach 2.2 eV, it fell short of all 14 measured coefficients, typically by a third."}}, "run_times": {"this_property": ["r²SCAN+SOC single point with band energies, 3 runs (6 atoms, 144 k-points): from 8 s (bands at 10 k-points) to 17 s (bands at 56 k-points) on 4 vCPUs (AMD EPYC), summing to 40 s.", "BoltzTraP2, band interpolation and Boltzmann transport (6 atoms, 9 bands, 89 irreducible k-points): 8 s on 4 vCPUs (AMD EPYC).", "BoltzTraP2, band interpolation and search for valleys (6 atoms, 9 bands, 89 irreducible k-points): 3 s on 4 vCPUs (AMD EPYC).", "Together these used 3.4 vCPU-minutes."]}}